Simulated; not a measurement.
{"formula": "Cs3Na2I3Br2", "space_group": "I4/mmm", "property": "effective masses", "method": {"name": "r²SCAN+rVV10 without spin–orbit coupling or phonons, as the bare bands' conductivity masses, averaged over each edge's carriers at 300 K", "program": "The DFT code and BoltzTraP2 26.3.1", "known_error": "In our tests against HSE06 with spin–orbit coupling, r²SCAN's mean masses were 8% off for the electrons of 12 semiconductors and 13% off for the holes of nine, which were mostly too light."}, "notes": ["A carrier's mass is the harmonic mean over directions.", "The distance to the next band is the least at one k-point, among the states within 0.1 eV of the edge.", "Spin–orbit coupling on its heavy atoms can change the masses markedly.", "Spin–orbit coupling splits a degenerate valence top, and can make the holes' density-of-states mass lighter.", "Values are capped at 50 mₑ. A heavier mass is only rough, and the interpolation's noise can make it far too light.", "Coordinates of k are in the reciprocal axes of the conventional cell.", "The remaining notes are on the crystal's structure and ground state.", "The gap of a halide in r²SCAN+rVV10 is typically 25 to 35% too narrow, by our tests.", "With spin–orbit coupling a gap in r²SCAN+rVV10 is usually too narrow, so it needn't be nearer the real one than the gap without."], "values": {"electron_mass_mₑ": 0.36, "electron_masses_by_direction_mₑ": {"in the ab plane": 0.37, "along c": 0.34}, "electron_density_of_states_mass_mₑ": 0.35, "effective_density_of_conduction_states_at_300_K_per_cm3": 5.2e+18, "conduction_bottom_at": "Γ", "distance_to_the_next_conduction_band_eV": 0.5, "hole_mass_mₑ": 2.5, "hole_masses_by_direction_mₑ": {"in the ab plane": 1.7, "along c": "over 50"}, "hole_density_of_states_mass_mₑ": 5.1, "effective_density_of_valence_states_at_300_K_per_cm3": 2.9e+20, "valence_top_at": "zone-boundary point k = (0, 0, 1)", "distance_to_the_next_valence_band_eV": 0.0}, "structure": {"cell": {"a": 5.483, "c": 29.711}, "sites": [["Cs", "2a", 0, 0, 0], ["Cs", "4e", 0, 0, 0.3634], ["Na", "4e", 0, 0, 0.2245], ["I", "2b", 0, 0, 0.5], ["I", "4e", 0, 0, 0.1241], ["Br", "4d", 0, 0.5, 0.25]], "relaxed_in": "r²SCAN+rVV10", "starting_structure": "a calculated one from the Alexandria database"}, "ground_state": {"method": "r²SCAN+rVV10", "program": "dft", "energy_above_hull_meV_per_atom": 61, "magnetic_order": "none"}, "notes_on_the_results": {"notes": ["The valence band comes within 0.02 eV of its top at Γ too.", "Holes, whose edge lies at the zone-boundary point k = (0, 0, 1): 1.67 mₑ in the ab plane and over 4800 along c, with a harmonic mean of 2.50. Their band comes within 0.02 eV of that edge at Γ, where the gap counts as direct. Their density-of-states mass, with all bands and valleys, is 5.07 mₑ. Two bands meet at the edge, to within 5 meV."]}, "run_times": {"this_property": ["r²SCAN+rVV10 single point with band energies, 3 runs (10 atoms, 25 k-points): from 11 s (bands at 1 k-point) to 18 s (bands at 23 k-points) on 4 vCPUs (Intel Xeon), summing to 47 s.", "r²SCAN+rVV10 single point with band energies, 4 runs (10 atoms, 25 k-points): from 12 s (bands at 90 k-points) to 39 s (bands at 320 k-points) on 16 vCPUs (Intel Xeon), summing to 1.8 min.", "BoltzTraP2, band interpolation and Boltzmann transport (10 atoms, 8 bands, 280 irreducible k-points): 5 s on 4 vCPUs (AMD EPYC).", "Together these used 33 vCPU-minutes."]}}